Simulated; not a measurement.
{"molecule": "i-C3F7OCH3", "what": "The cross section and rate for the ionisation of heptafluoroisopropyl methyl ether by electrons, with its polarisability, in the gas", "formula": "C4H3F7O", "smiles": "COC(F)(C(F)(F)F)C(F)(F)F", "about": "Each species is calculated as one molecule in vacuum, in its lowest form found. Molecules are chosen to fill series, and some have never been made.", "series": ["The ions of fluorinated ethers with three to five carbons, in the gas"], "method": {"structure": "The lowest form found of the neutral, a singlet, from starts that the learned potential OrbMol-v2 proposed. It was relaxed in ωB97X-D3(BJ), in PySCF.", "cross_section": "The binary-encounter-Bethe (BEB) model of Kim and Rudd (Phys. Rev. A 50, 3954), a formula with no fitted constant, on the binding and kinetic energies of Hartree–Fock orbitals from PySCF 2.15.1. Those are in def2-TZVP. The level with the largest share (98%) of the orbital that ωB97X-D3(BJ)'s ion lacks is moved to ωB97M-V's vertical ionisation energy, as is any that lies above that, and the others keep Hartree–Fock's energies, which are often too deep. The rates depend strongly on those levels, so they're rougher than the peak. It's the total over all the ions that a collision gives, but leaves out excitation followed by autoionisation. Orbitals of like energies are listed together.", "on_G₀W₀'s_levels": "The same sum, on ωB97X-D3(BJ)'s orbitals in that basis, with their binding energies from PySCF's G₀W₀ (density-fitted, by analytic continuation), and with no level moved. Each estimates a band of the photoelectron spectrum, without spin–orbit coupling, though beyond about 20 eV a real band often breaks up into satellites. Levels that DFT puts deeper than 40 eV only keep DFT's energies, and are marked so. A level's make-up is Löwdin's, in the free atoms' orbitals.", "dipole_and_polarisability": "ωB97M-V without its VV10 term, in PySCF, with all electrons in x2c-TZVPPall and diffuse functions. The polarisability is the electronic part alone, from the dipole in small static fields."}, "checks_against_measurements": ["On 13 measured peak cross sections of main-group molecules (etchants, CO2 and halides of Si, Ga, Ge and Sn), BEB on Hartree–Fock's levels is off by a mean of 1.54 Å² (20.6%), and it misses the limits that were set beforehand (20% in values, 50% in their differences, and 85% of those with the right sign). Its mean signed error is -9.8%, and its largest is 3.71 Å². Its differences between related molecules are 38% off, and 10 of the 11 that are clearly not zero have the right sign. On those 13, BEB on G₀W₀'s levels is off by 22.7%, and misses the limits too. On 7 more (alcohols, oxides of nitrogen and C2H2), which are too few to judge, the two are off by 12.5% and 20.6%, or 16.1% and 19.5% with a rough value for SiMe4.", "The rates, and the cross sections away from the peak, aren't checked.", "On 240 measured photoelectron bands up to 20 eV, of 50 small closed-shell molecules with no metal (matched in order), G₀W₀ is off by a mean of 0.24 eV (1.6%) and at most 1.0 eV, which passes the limit of 3% that was set beforehand. On 58 measured first bands of closed shells, many with heavy atoms, G₀W₀ is off by a mean of 0.15 eV (1.3%) and at most 0.5 eV, which passes the limit of 3% that was set beforehand. Radicals' aren't checked.", "On 16 measured polarisabilities (of hydrides, halides, three metallocenes and OsO4), ωB97M-V is off by a mean of 0.31 Å³ (3.6%), which passes the limit of 6% that was set beforehand, as do its trends. Its mean signed error is -2.2%, and its largest is 0.93 Å³. Its differences between related molecules are 11% off, and 23 of the 23 that are clearly not zero have the right sign."], "vertical_ionisation_energy_eV": {"ωB97M-V": 11.78, "PBE0-D3(BJ)": 11.55, "r²SCAN-D4": 11.22, "B2GP-PLYP-D3(BJ)": 11.97}, "Hartree–Fock_orbitals_[binding_eV,kinetic_eV,electrons]": [[13.7, 59.2, 2, "moved to the ionisation energy"], [14.6, 59.1, 2], [15.5, 56.7, 2], [17.0, 66.7, 2], [17.6, 60.3, 2], [17.9, 69.2, 2], [18.3, 92.4, 6], [18.8, 87.3, 6], [19.5, 83.3, 6], [20.0, 82.0, 6], [20.9, 67.8, 2], [22.5, 73.3, 4], [23.2, 73.9, 6], [23.8, 62.7, 2], [25.2, 68.3, 2], [26.6, 58.3, 2], [27.6, 70.9, 2], [30.1, 58.6, 2], [39.6, 71.6, 2], [45.2, 103.7, 10], [47.7, 90.7, 4], [311.2, 436.2, 6], [314.1, 436.5, 2], [561.3, 794.4, 2], [717.2, 1013.4, 14]], "BEB_cross_section_Å²": {"12 eV": 0.0129, "15 eV": 0.214, "20 eV": 1.15, "30 eV": 5.09, "50 eV": 10.2, "70 eV": 12.6, "100 eV": 13.8, "200 eV": 12.9, "500 eV": 8.64, "1000 eV": 5.53}, "its_peak": {"eV": 118, "Å²": 13.9}, "BEB_rate_coefficient_for_Maxwellian_electrons_m³_per_s": {"kT = 2 eV": {"value": 3.7e-17, "with_the_methods'_highest_and_lowest_ionisation_energies": [3.4e-17, 4.8e-17]}, "kT = 3 eV": {"value": 5e-16, "with_the_methods'_highest_and_lowest_ionisation_energies": [4.8e-16, 5.7e-16]}, "kT = 5 eV": {"value": 5.7e-15, "with_the_methods'_highest_and_lowest_ionisation_energies": [5.6e-15, 6e-15]}, "kT = 10 eV": {"value": 4.9e-14, "with_the_methods'_highest_and_lowest_ionisation_energies": [4.9e-14, 5.1e-14]}}, "on_G₀W₀'s_levels": {"G₀W₀_levels_[binding_eV,kinetic_eV,electrons,make-up]": [[12.2, 64.5, 2, "59% O 2p"], [13.2, 68.9, 2, "36% O 2p, 28% F 2p"], [14.2, 66.9, 2, "42% F 2p, 28% C 2p"], [15.3, 80.3, 2, "70% F 2p"], [15.8, 92.4, 6, "93% F 2p"], [16.0, 73.6, 2, "66% F 2p"], [16.0, 92.6, 2, "96% F 2p"], [16.5, 85.2, 4, "88% F 2p"], [16.8, 76.9, 4, "75% F 2p"], [17.3, 75.2, 4, "75% F 2p"], [17.3, 84.4, 2, "95% F 2p"], [17.7, 71.8, 2, "73% F 2p"], [17.7, 83.2, 2, "97% F 2p"], [18.9, 63.5, 2, "37% F 2p, 25% C 2p"], [20.0, 70.4, 2, "61% F 2p, 21% C 2p"], [20.6, 76.4, 4, "72% F 2p"], [21.1, 73.9, 4, "66% F 2p"], [21.4, 62.1, 2, "52% F 2p, 36% C 2p"], [22.6, 72.3, 2, "53% F 2p"], [23.9, 64.6, 2, "29% C 2s, 27% F 2p"], [24.5, 68.6, 2, "32% F 2p, 22% C 2s"], [26.5, 58.9, 2, "35% C 2s, 22% C 2p"], [33.9, 73.4, 2, "56% O 2s, 21% C 2p"], [38.9, 103.6, 10, "80% F 2s"], [40.2, 88.9, 4, "67% F 2s, 22% C 2s", "DFT's"], [285.3, 435.8, 8, "100% C 1s", "DFT's"], [524.7, 793.8, 2, "100% O 1s", "DFT's"], [675.3, 1012.8, 14, "100% F 1s", "DFT's"]], "BEB_cross_section_Å²": {"15 eV": 0.259, "20 eV": 2.09, "30 eV": 7.05, "50 eV": 12.8, "70 eV": 15.3, "100 eV": 16.5, "200 eV": 15.1, "500 eV": 9.97, "1000 eV": 6.35}, "its_peak": {"eV": 112, "Å²": 16.6}, "BEB_rate_coefficient_for_Maxwellian_electrons_m³_per_s": {"kT = 2 eV": 5.1e-17, "kT = 3 eV": 7.6e-16, "kT = 5 eV": 8.4e-15, "kT = 10 eV": 6.7e-14}, "agreement": "Its first level, at 12.17 eV, is 3% above ωB97M-V's vertical ionisation energy. Its peak is 19% above that on Hartree–Fock's levels, and its rate at kT = 3 eV is 51% above theirs."}, "in_ωB97M-V": {"dipole_moment_D": 2.51, "mean_polarisability_Å³": 9.13}, "atoms_in_ωB97X-D3(BJ)_Å": "C 0.000 0.000 0.000; O -0.742 1.229 0.028; C -1.704 1.377 0.975; F -1.192 1.318 2.250; C -2.279 2.817 0.784; F -3.024 2.877 -0.328; F -3.037 3.171 1.826; F -1.279 3.694 0.679; C -2.817 0.274 0.908; F -3.904 0.626 1.601; F -3.174 0.048 -0.361; F -2.353 -0.875 1.423; H -0.596 -0.809 -0.447; H 0.875 0.203 -0.629; H 0.329 -0.283 1.010", "run_times": ["ωB97X-D3(BJ) relaxations of a neutral species, with its vibrations, and its single points in four functionals and with spin–orbit coupling, and its ions at that structure, its Hartree–Fock orbitals and its dipole in small fields, in PySCF (15 atoms): 743 s on 8 vCPUs (AMD EPYC).", "ωB97X-D3(BJ) single points of a neutral and its cation, with the neutral's Hartree–Fock orbitals and G0W0 levels, in PySCF (15 atoms): 128 s on 8 vCPUs (AMD EPYC)."]}